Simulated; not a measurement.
{"formula": "Sc8CS3", "space_group": "R-3m", "property": "plasma frequency and Fermi velocity", "method": {"name": "r²SCAN", "program": "The DFT code and BoltzTraP2 26.3.1", "known_error": "In our tests on 28 metals, its plasma frequencies missed the measured ones by 13% in the median and were mostly too high, most of all in the magnets Fe and FeSn, at 1.7 and 2.6 times the measured."}, "notes": ["BoltzTraP2 interpolated the bands from 1834 irreducible k-points. The sums over the Fermi surface are at 300 K, without spin–orbit coupling. The plasma frequency is Drude's, unscreened. All electrons are taken to have one mean free path λ, which isn't calculated. Correlations that make electrons heavier are left out."], "structure": {"cell": {"a": 7.068, "c": 16.648}, "sites": [["Sc", "6c", 0, 0, 0.2466], ["Sc", "18h", 0.1494, 0.8506, 0.0826], ["C", "3a", 0, 0, 0], ["S", "9e", 0.5, 0, 0]], "relaxed_in": "r²SCAN", "starting_structure": "a calculated one from the Alexandria database"}, "values": {"plasma_frequency_eV": 2.0, "rms_fermi_velocity_1e5_m_per_s": 2.53, "resistivity_times_mean_free_path_1e-16_ohm_m2": 35.1, "lowest_plasma_frequency_eV": 1.67, "highest_plasma_frequency_eV": 2.14, "resistivity_times_mean_free_path_along_best_axis_1e-16_ohm_m2": 32.1, "resistivity_times_mean_free_path_along_worst_axis_1e-16_ohm_m2": 43.2}, "ground_state": {"method": "r²SCAN", "program": "dft", "energy_above_hull_meV_per_atom": 49, "magnetic_order": "none"}, "notes_on_the_results": {"notes": ["The plasma frequency is 2.14 eV in the ab plane and 1.67 along c, with a root mean square of 2.00. On their own k-mesh, these sums have 0.48 states per eV and atom at the Fermi level.", "The resistivity times λ is 32.1 × 10⁻¹⁶ Ω m² in the ab plane and 43.2 along c, with a harmonic mean of 35.1."]}, "run_times": {"this_property": ["r²SCAN single point with band energies (12 atoms, 6×6×6 k-mesh, bands at 44 k-points): 21 s on 4 vCPUs (AMD EPYC).", "r²SCAN single point with band energies, 8 runs (12 atoms, 6×6×6 k-mesh): from 10 s (bands at 111 k-points) to 49 s (bands at 1,834 k-points) on 16 vCPUs (AMD EPYC), summing to 2.9 min.", "BoltzTraP2, band interpolation and Boltzmann transport, 5 runs (12 atoms, 7 bands): from 3 s (44 irreducible k-points) to 27 s (1,834 irreducible k-points) on 4 vCPUs (AMD EPYC), summing to 46 s.", "Together these used 51 vCPU-minutes."]}}